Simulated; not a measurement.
{"formula": "GaVO4", "space_group": "Cmcm", "property": "point defect", "of": {"defect": "Cl on O's site", "site": ["O", "8f", 0, 0.238, 0.0297]}, "method": {"name": "r²SCAN supercell at one k-point, searched from several starting structures in PBEsol, relaxed in VASP, given its energies by single points in our DFT code, corrected for its size, and set against HSE06's band edges", "program": "VASP 6.6.1 for the supercells' structures, with our DFT code for their energies, our DFT code for the band edges and the permittivity, and pydefect 0.10.1 for the correction", "known_error": "Twenty donors' levels were 0.15 eV from measured ones on average, but the seven deeper than 0.1 eV were 0.4 off and the worst 1.4; formation energies were 0.5 eV off for Schottky and Frenkel pairs, nearly all in halides, and a like calculation of neutral oxygen vacancies was 0.8 eV off. All those tests but the oxygen vacancies' had VASP's energies for the supercells, and not our DFT code's. The cells weren't relaxed again in our DFT code, which would usually change the energies only slightly. A capture's relaxation and emission peak are more sensitive to that."}, "notes": ["Each charge's spin was chosen in PBEsol, at a k-point that splits degenerate levels, so a higher one may be the true one. Only the nearest neighbours are listed, so longer bonds may be left out. In such a compound of V, HSE06's gap may be too wide as well as too narrow, and the levels' depths err with it. The edges' error also passes into the formation energies of charged states, and of those with a shallow or localised carrier.", "The remaining notes are on the crystal's structure and ground state.", "In our tests on thirteen oxides of pentavalent V, the gap in r²SCAN was from 13% narrower than the measured one to 30% wider, and more often wider."], "caution": "Some of these results are doubtful; see the notes after them.", "structure": {"cell": {"a": 5.576, "b": 8.194, "c": 6.017}, "sites": [["Ga", "4a", 0, 0, 0], ["V", "4c", 0, 0.3579, 0.25], ["O", "8f", 0, 0.238, 0.0297], ["O", "8g", 0.2338, 0.9794, 0.25]], "relaxed_in": "r²SCAN", "starting_structure": "a calculated one from the Alexandria database"}, "values": {"host_band_gap_eV": 4.76, "stable_charges": [1, 0], "further_charges_may_be_stable": true, "transition_levels": [{"charges": "+1/0", "above_valence_band_eV": 2.96, "below_conduction_band_eV": 1.8}], "formation_energy_with_fermi_level_at_valence_band_top_eV": {"+1": -0.7, "0": 2.26}, "formation_energy_with_fermi_level_in_mid_gap_eV": 1.68, "growth_for_these_energies": {"favours_the_defect": "most", "chemical_potentials_from_elements_at_0_K_eV": {"Cl": -1.2, "O": -1.7}, "in_equilibrium_with": ["Cl₂ gas at 1000 K and 1 bar", "solid Ga₂O₃ from the Materials Project", "solid V₆O₁₃ from the Materials Project"]}, "unpaired_electrons": {"+1": 0, "0": 1}, "capture_of_a_carrier": {"charge_before": 0, "captures": "hole", "zero_phonon_line_eV": 2.96, "relaxation_energy_eV": 0.93, "mean_phonon_energy_meV": 71, "huang_rhys_factor": 13.1, "classical_barrier_to_nonradiative_capture_eV": 1.11, "emission_peak_if_radiative_eV": 2.03, "emission_width_at_300_K_eV": 0.64}}, "ground_state": {"method": "r²SCAN", "program": "our DFT code", "energy_above_hull_meV_per_atom": 0, "magnetic_order": "none"}, "notes_on_the_results": {"notes": ["Charges from +1 to −1 were calculated, in a supercell of 96 atoms whose images lie 11.2 Å apart. There, at one mean-value k-point, away from Γ, VASP relaxed ten defect structures with PBEsol, and then, with r²SCAN, the best at each charge that the defect held. A relaxation stops, often at its first step in the second functional, once it is predicted to gain under 4 meV more in the first or 8 meV in the second, and that gain is counted. One that runs out of steps may have up to 50 meV left. The size correction (after Kumagai and Oba) uses a static permittivity of 8.9 to 12.8 by axis. Of two sites it is on the one that is lowest at a charge of +1, by 0.37 eV in PBEsol. Its other charges were started only there, and on another site its levels may differ.", "Aligned by the mean electrostatic potential, HSE06's valence-band top lies 0.72 eV below r²SCAN's, and its conduction-band bottom 0.52 eV above r²SCAN's, whose gap is 3.52 eV with the supercell's settings. Unless it is said below, a deep level stays put while those edges move, so its depth changes by that edge's shift.", "The formation energies and levels are from single points in our DFT code with r²SCAN, at the same k-point, on the structures that VASP relaxed: the perfect cell's and the defect's at charges of +1, 0 and −1. The elements' energies are our DFT code's too, as the chemical potentials are. The structures, the spins, the orbitals that decide which states count and the relaxation that follows a capture are VASP's. So are r²SCAN's own gap and band edges above, and the energy by which the perfect crystal traps a carrier, which therefore compares only roughly with the energies here.", "At a charge of +1, it has 1 V at 2.11 Å and 1 Ga at 2.47 Å, where O had 1 V at 1.65 Å and 1 Ga at 1.96 Å, and lies 0.5 Å off the site. At a charge of 0, with one unpaired electron and 88% of the atoms' spin on one V, it has 1 V at 2.20 Å and 1 Ga at 2.36 Å, where O had 1 V at 1.65 Å and 1 Ga at 1.96 Å, and lies 0.4 Å off the site. At a charge of −1, with two unpaired electrons and 77% of the atoms' spin on one V, it has 1 V at 2.23 Å and 1 Ga at 2.32 Å, where O had 1 V at 1.65 Å and 1 Ga at 1.96 Å, and lies 0.4 Å off the site.", "At a charge of 0 the defect can capture a hole from the valence-band top, which frees 2.96 eV. The atoms then move, by 2.1 amu^½ Å in mass-weighted distance, and give 0.93 eV to phonons, so the emission peaks at 2.03 eV. Of that relaxation, 0.27 eV is the correction for the cell's size, mostly for the ions' polarisation beyond it. The motion and its forces are only those within the cell. By the forces that set off that motion, the phonons' mean energy is 71 meV, and so the Huang–Rhys factor is 13. That makes the band 0.60 eV wide at half its height in the cold, and 0.64 eV at 300 K. The two states' parabolas cross 1.1 eV up, which is the classical barrier to capture without light. Any error in HSE06's gap passes into these energies. Stiff modes rule the phonons' mean energy, so the Huang–Rhys factor is a lower bound. The hole is taken from its band's edge, though by this method it first traps itself in this crystal, by 0.16 eV, which would lower the zero-phonon line by as much. In our tests in GaN, this method's emission peaks were 0.15 to 0.9 eV too low.", "At a charge of −1, but for the move of the conduction-band bottom to HSE06's, electrons are bound hardly more deeply than in the perfect crystal, if at all, and may lie on the host. So that charge isn't counted. Whether a charge more negative than 0 is stable isn't known, since that turns on an energy that this method can't give.", "These numbers aren't settled, and are only for information. With the Fermi level at the valence-band top, the formation energy came out at 6.40 eV at a charge of −1. Counted from the valence-band top, the runs put the level (0/−1) at 4.14 eV.", "Cl₂ and O₂ are taken as no richer than at 1000 K and 1 bar, and all else is at 0 K. With the Fermi level less than 0.70 eV above the valence-band top its energy is below zero, so it would form until it had pushed the Fermi level back."]}, "run_times": {"this_property": ["Our DFT code, r²SCAN single point, 5 runs: from 12 s (12 atoms, 60 k-points) to 65 s (96 atoms, 1 k-point, spin-polarised, charged cell) on 4 vCPUs (Intel Xeon), summing to 3.5 min.", "Our DFT code, HSE06 single point with band energies (12 atoms, 45 k-points, bands at 3 k-points): 28 s on 16 vCPUs (AMD EPYC).", "Our DFT code, r²SCAN single point with band energies (12 atoms, 180 k-points, bands at 4 k-points): 15 s on 4 vCPUs (Intel Xeon).", "Our DFT code, r²SCAN DFPT Γ-point phonons, permittivity and Born charges with their ground state (12 atoms, 60 k-points, further k-points of its own for the field's response): 12 s on 16 vCPUs (AMD EPYC).", "pydefect, finite-size charge corrections, 12 runs: 2 to 5 s each on 4 vCPUs, summing to 36 s.", "Its runs, timed or not, include those on the perfect crystal, and any on an element, but not those behind its hull of competing phases."]}}